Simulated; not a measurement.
{"material": "amorphous SiO₂/largely crystalline HfO₂ with an oxide layer of 75% Ga and 25% Mo", "family": "dipole layers between amorphous silica and largely crystalline hafnia", "design": {"dopant": "Mo", "codopant": "Ga", "share": 75}, "added_cations_1e14_per_cm2": {"Ga": 5.44, "Mo": 1.81}, "method": "Learned potentials made this structure. NEP89 quenched the two films, and PET-MAD relaxed them, and then, with every mass set to 25 u, melted the middle of the stack at 5000 K, held it at 3200 K for 4.5 ps, cooled it to 1400 K in 9 ps and then to 100 K, and relaxed it. r²SCAN at 500 eV (PAW, Γ point, dipole correction) then relaxed it for up to 12 steps, towards 0.12 eV/Å. Atoms tagged 0 stayed where the potentials put them, and those tagged 2 moved as one body. The undoped stacks' and crystalline oxides' values were calculated beforehand in the DFT code, with the same PAW files. A threshold shift is the vacuum step of a blank, which is the same stack with a layer of HfO₂, less this stack's.", "check_against_measurements": "This method missed its check: for six elements, differences between mean shifts were 0.32 V off, where 0.25 was allowed and predicting no change gives 0.44. That supports a large change's direction, and not its size. The other quantities are unchecked. No measured shift was compared for Ga. No measured shift was compared for Mo.", "limits": "There is no silicon channel, gate metal or fixed charge, and the layer was put at the interface by hand. The potentials have no explicit long-range electrostatics. PET-MAD's energies favour large dipoles more than r²SCAN's do, so it probably exaggerates differences between layers. The slab's free faces can set its gap. The melt's height is fixed by an assumed volume for each oxide, which the added thickness mostly repeats.", "note": "This is one small glass. Its step scatters from glass to glass by 0.6 to 1.2 V, depending on the layer, so only the mean of many is a prediction. A state's shares are as the DFT code divides it among the atoms, and another division would give other shares.", "zero_of_the_shifts": "The blank only adds HfO₂ to HfO₂, which should shift nothing, yet its vacuum step lies 0.26 ± 0.05 V from that of the stack with no layer, for an unknown cause. So the zero of these shifts is unsure by about that much, and those from the blank were mostly more negative than the measured ones.", "threshold_shift_of_all_cells_V": {"mean": 0.204, "standard_error": 0.068, "cells": 126, "mean_from_the_stack_with_no_layer": 0.467}, "r2SCAN": {"vacuum_step_hafnia_less_silica_eV": -2.443, "slab_gap_eV": 2.364, "highest_filled_state_shares": {"Si": 0.02, "O": 0.96, "Hf": 0.0, "Mo": 0.0, "Ga": 0.02}, "lowest_empty_state_shares": {"Si": 0.0, "O": 0.39, "Hf": 0.02, "Mo": 0.56, "Ga": 0.02}, "threshold_shift_V": 0.361, "largest_force_left_eV_per_angstrom": 0.106, "dopants": {"Ga": {"effective_coordination_number": 4.19, "oxygen_bond_angstrom": 1.869, "share_of_its_oxygens_on_Si": 0.41, "share_of_its_oxygens_on_Hf": 0.45}, "Mo": {"effective_coordination_number": 3.88, "oxygen_bond_angstrom": 1.779, "share_of_its_oxygens_on_Si": 0.12, "share_of_its_oxygens_on_Hf": 0.38}}, "Si_O_Si_bridges": 42, "oxygens_on_one_Si": 12, "O_O_bonds": 0}, "structure_from_the_learned_potentials": {"cell_angstrom": [10.5, 10.5, 29.0], "elements": "Si Si Si O O Si O Si O O O O O Si O Si O Si O O O Si O O Si O O O O O Si Si Si O Si Si O Si O O O O Si O Si O O O O O Si Si O O O Si Si O O O Si O O Si O O O O O O O O Hf O O O Hf O O O O O O O O O O O Hf Hf O O O O Hf O Hf Hf Hf Hf Hf O O O O Hf O Hf O Hf Hf O O O O Hf O O Hf O Hf Hf Hf O O Hf Hf O Hf Hf O O O O Hf O O O O O O O O O Mo O Ga Ga O O Ga O O Ga O O O O O O O O O Mo Ga Ga O", "tags": "10000010011110101010001000001111110011000001101000111111111011110110100012221221221222211111122111212121121212221121112221122111221221211122122111111111111111111111111", "positions_angstrom": [[3.561, 6.415, 11.825], [4.351, 6.326, 8.757], [2.448, 8.462, 7.908], [2.838, 4.144, 6.068], [7.627, 9.33, 5.21], [5.653, 1.527, 7.657], [5.211, 0.658, 8.955], [7.677, 0.293, 5.904], [6.146, 0.677, 6.338], [1.934, 6.522, 14.975], [8.786, 5.142, 12.071], [3.803, 6.369, 10.251], [4.679, 7.365, 12.474], [7.079, 5.138, 6.01], [8.856, 10.251, 12.046], [1.261, 4.443, 6.318], [4.196, 1.023, 16.265], [0.442, 7.311, 6.259], [4.02, 9.349, 10.801], [1.574, 8.473, 6.524], [0.241, 3.421, 5.516], [9.214, 2.897, 5.833], [0.985, 4.878, 13.1], [8.537, 1.519, 5.174], [8.112, 7.9, 5.84], [5.745, 7.101, 8.598], [7.882, 7.853, 7.461], [10.353, 6.924, 7.709], [1.557, 4.604, 10.494], [0.6, 0.287, 11.027], [10.479, 7.753, 9.209], [9.554, 10.383, 10.606], [9.106, 5.596, 10.585], [10.318, 6.672, 10.409], [7.291, 6.694, 8.45], [4.309, 4.074, 6.746], [4.093, 9.723, 13.547], [7.484, 4.297, 15.852], [3.362, 9.729, 8.256], [4.557, 2.524, 7.059], [8.149, 4.062, 5.449], [8.451, 0.153, 7.322], [8.473, 1.536, 8.191], [9.559, 9.032, 9.659], [3.924, 10.431, 9.602], [7.405, 5.312, 7.602], [1.471, 8.345, 9.19], [3.285, 7.091, 7.822], [7.002, 2.208, 8.26], [9.685, 7.836, 5.406], [4.737, 9.005, 12.241], [1.98, 4.153, 11.988], [7.876, 6.414, 9.906], [2.142, 7.092, 12.333], [7.084, 2.792, 12.876], [1.562, 1.533, 10.72], [6.118, 2.307, 14.055], [8.939, 1.083, 9.679], [9.541, 4.285, 9.726], [4.376, 4.826, 8.181], [1.132, 6.48, 13.423], [6.242, 9.409, 11.946], [3.43, 4.274, 16.203], [0.579, 3.916, 9.381], [0.984, 4.418, 7.937], [0.852, 2.344, 9.518], [3.004, 1.108, 10.19], [9.368, 2.627, 7.431], [7.778, 8.726, 14.464], [7.318, 6.586, 5.276], [1.026, 5.926, 5.68], [5.529, 4.662, 5.821], [1.583, 9.777, 19.664], [3.9, 6.42, 22.004], [6.387, 1.174, 23.763], [3.9, 9.919, 22.005], [6.634, 3.012, 19.711], [6.429, 6.42, 21.806], [1.182, 6.416, 21.827], [0.055, 10.102, 14.516], [6.386, 4.671, 23.76], [3.587, 1.166, 23.824], [5.352, 1.233, 20.173], [8.827, 8.168, 23.826], [1.141, 4.666, 23.783], [6.387, 8.176, 23.756], [9.156, 2.913, 22.012], [5.314, 4.763, 20.02], [6.849, 10.038, 19.726], [4.333, 8.246, 18.362], [5.33, 8.139, 20.148], [6.416, 3.148, 15.429], [0.74, 5.857, 17.861], [6.429, 9.927, 21.802], [2.438, 6.417, 23.407], [8.207, 9.88, 18.17], [1.578, 6.375, 19.749], [6.978, 6.606, 19.766], [10.274, 1.165, 22.306], [9.52, 0.985, 18.349], [7.68, 9.918, 23.391], [6.065, 7.059, 17.993], [1.183, 9.918, 21.826], [8.766, 4.272, 14.893], [0.107, 4.736, 20.203], [2.438, 2.916, 23.406], [9.596, 1.461, 16.269], [10.271, 4.665, 22.309], [5.47, 9.993, 18.318], [7.679, 6.418, 23.393], [2.438, 9.917, 23.407], [9.156, 9.916, 22.01], [0.165, 8.026, 19.983], [6.445, 0.67, 14.32], [6.431, 2.916, 21.804], [1.418, 2.798, 19.732], [5.346, 2.865, 18.178], [5.282, 8.666, 16.081], [7.679, 2.914, 23.392], [3.587, 8.167, 23.823], [5.018, 4.67, 22.287], [4.024, 4.402, 18.461], [7.032, 7.651, 16.204], [1.184, 2.911, 21.824], [3.902, 2.918, 22.008], [9.394, 4.729, 18.529], [4.085, 1.071, 18.431], [2.616, 4.595, 19.905], [5.017, 8.171, 22.285], [5.019, 1.169, 22.286], [2.993, 9.811, 18.114], [1.142, 8.168, 23.784], [8.825, 4.664, 23.824], [7.913, 8.329, 20.115], [10.272, 8.167, 22.309], [7.895, 4.615, 19.923], [2.738, 8.012, 19.792], [7.892, 1.445, 19.53], [1.143, 1.169, 23.783], [8.829, 1.164, 23.825], [2.605, 1.065, 19.922], [9.157, 6.417, 22.014], [3.586, 4.669, 23.821], [9.115, 7.991, 16.521], [0.088, 1.356, 14.812], [0.239, 9.869, 18.166], [7.436, 9.971, 13.106], [4.906, 10.197, 15.102], [8.668, 6.588, 18.51], [0.817, 4.229, 15.921], [3.528, 2.496, 15.358], [1.822, 2.538, 12.017], [9.846, 2.227, 13.483], [8.609, 3.748, 13.167], [0.078, 1.077, 20.144], [10.326, 7.304, 13.714], [3.432, 4.846, 12.301], [1.76, 1.904, 15.076], [4.518, 2.471, 13.857], [10.425, 2.896, 18.353], [6.836, 5.795, 15.708], [2.794, 2.796, 18.177], [3.24, 6.261, 17.865], [1.92, 5.398, 16.378], [9.367, 8.371, 18.495], [9.593, 8.509, 14.821], [7.914, 3.953, 17.392]]}, "structure_after_r2SCAN": {"cell_angstrom": [10.5, 10.5, 29.0], "elements": "Si Si Si O O Si O Si O O O O O Si O Si O Si O O O Si O O Si O O O O O Si Si Si O Si Si O Si O O O O Si O Si O O O O O Si Si O O O Si Si O O O Si O O Si O O O O O O O O Hf O O O Hf O O O O O O O O O O O Hf Hf O O O O Hf O Hf Hf Hf Hf Hf O O O O Hf O Hf O Hf Hf O O O O Hf O O Hf O Hf Hf Hf O O Hf Hf O Hf Hf O O O O Hf O O O O O O O O O Mo O Ga Ga O O Ga O O Ga O O O O O O O O O Mo Ga Ga O", "tags": "10000010011110101010001000001111110011000001101000111111111011110110100012221221221222211111122111212121121212221121112221122111221221211122122111111111111111111111111", "positions_angstrom": [[3.609, 6.385, 11.816], [4.351, 6.326, 8.757], [2.448, 8.462, 7.908], [2.838, 4.144, 6.068], [7.627, 9.33, 5.21], [5.653, 1.527, 7.657], [5.261, 0.617, 8.941], [7.677, 0.293, 5.904], [6.146, 0.677, 6.338], [2.099, 6.545, 14.788], [8.833, 5.187, 12.081], [3.855, 6.331, 10.257], [4.713, 7.33, 12.488], [7.079, 5.138, 6.01], [8.978, 10.239, 12.0], [1.261, 4.443, 6.318], [4.47, 1.055, 16.091], [0.442, 7.311, 6.259], [4.061, 9.299, 10.761], [1.574, 8.473, 6.524], [0.241, 3.421, 5.516], [9.214, 2.897, 5.833], [1.018, 4.836, 13.031], [8.537, 1.519, 5.174], [8.112, 7.9, 5.84], [5.745, 7.101, 8.598], [7.882, 7.853, 7.461], [10.353, 6.924, 7.709], [1.617, 4.588, 10.457], [0.682, 0.26, 10.951], [10.496, 7.743, 9.19], [9.63, 10.377, 10.54], [9.13, 5.596, 10.576], [10.343, 6.662, 10.386], [7.291, 6.694, 8.45], [4.309, 4.074, 6.746], [4.213, 9.726, 13.472], [7.765, 4.171, 15.812], [3.362, 9.729, 8.256], [4.557, 2.524, 7.059], [8.149, 4.062, 5.449], [8.451, 0.153, 7.322], [8.473, 1.536, 8.191], [9.575, 9.025, 9.615], [3.973, 10.402, 9.582], [7.405, 5.312, 7.602], [1.483, 8.34, 9.193], [3.285, 7.091, 7.822], [7.002, 2.208, 8.26], [9.685, 7.836, 5.406], [4.807, 8.952, 12.174], [2.042, 4.124, 11.937], [7.889, 6.395, 9.899], [2.169, 7.06, 12.218], [7.373, 2.736, 12.803], [1.636, 1.514, 10.665], [6.378, 2.256, 13.95], [8.976, 1.09, 9.668], [9.579, 4.254, 9.77], [4.376, 4.826, 8.181], [1.186, 6.443, 13.322], [6.321, 9.291, 11.835], [3.777, 4.336, 15.964], [0.606, 3.901, 9.373], [0.984, 4.418, 7.937], [0.915, 2.332, 9.481], [3.092, 1.099, 10.182], [9.368, 2.627, 7.431], [7.914, 8.671, 14.273], [7.318, 6.586, 5.276], [1.026, 5.926, 5.68], [5.529, 4.662, 5.821], [2.017, 9.837, 19.426], [4.429, 6.486, 21.77], [6.916, 1.24, 23.529], [4.429, 9.986, 21.772], [7.11, 3.099, 19.423], [6.958, 6.487, 21.572], [1.711, 6.482, 21.593], [0.304, 10.075, 14.368], [6.915, 4.738, 23.526], [4.116, 1.232, 23.59], [5.837, 1.302, 19.939], [9.356, 8.234, 23.592], [1.67, 4.733, 23.549], [6.916, 8.243, 23.522], [9.685, 2.979, 21.778], [5.806, 4.855, 19.753], [7.27, 10.113, 19.479], [4.756, 8.313, 18.14], [5.825, 8.239, 19.922], [6.75, 2.987, 15.373], [1.146, 5.912, 17.664], [6.958, 9.993, 21.568], [2.968, 6.484, 23.173], [8.621, 9.997, 17.955], [2.053, 6.454, 19.511], [7.451, 6.653, 19.549], [10.803, 1.231, 22.072], [9.944, 1.044, 18.158], [8.209, 9.984, 23.157], [6.488, 7.091, 17.805], [1.712, 9.984, 21.592], [9.065, 4.204, 14.878], [0.597, 4.786, 19.974], [2.967, 2.982, 23.172], [9.926, 1.516, 16.092], [10.8, 4.731, 22.075], [5.889, 10.068, 18.067], [8.208, 6.484, 23.159], [2.967, 9.984, 23.173], [9.685, 9.982, 21.776], [0.637, 8.078, 19.77], [6.611, 0.604, 14.18], [6.96, 2.982, 21.57], [1.884, 2.866, 19.498], [5.732, 2.919, 17.963], [5.476, 8.602, 15.951], [8.208, 2.981, 23.158], [4.116, 8.234, 23.589], [5.547, 4.736, 22.053], [4.458, 4.491, 18.22], [7.251, 7.555, 15.943], [1.713, 2.978, 21.59], [4.431, 2.985, 21.774], [9.829, 4.749, 18.368], [4.514, 1.142, 18.226], [3.096, 4.666, 19.686], [5.546, 8.237, 22.051], [5.548, 1.236, 22.052], [3.405, 9.867, 17.904], [1.672, 8.235, 23.55], [9.354, 4.731, 23.59], [8.389, 8.403, 19.84], [10.801, 8.234, 22.075], [8.387, 4.675, 19.793], [3.203, 8.083, 19.598], [8.357, 1.521, 19.35], [1.672, 1.235, 23.55], [9.358, 1.23, 23.591], [3.066, 1.135, 19.703], [9.686, 6.483, 21.78], [4.115, 4.735, 23.588], [9.267, 8.028, 16.336], [0.382, 1.341, 14.628], [0.631, 9.891, 17.945], [7.516, 9.926, 12.948], [5.091, 10.16, 14.992], [9.15, 6.602, 18.333], [1.153, 4.22, 15.755], [3.798, 2.534, 15.198], [1.906, 2.511, 11.967], [10.07, 2.216, 13.354], [8.847, 3.752, 13.129], [0.568, 1.123, 19.912], [10.37, 7.237, 13.623], [3.478, 4.818, 12.309], [2.052, 1.907, 14.884], [4.804, 2.527, 13.714], [10.869, 2.947, 18.141], [7.059, 5.638, 15.644], [3.21, 2.875, 17.936], [3.644, 6.34, 17.645], [2.24, 5.412, 16.176], [9.731, 8.436, 18.282], [9.741, 8.562, 14.633], [8.21, 3.876, 17.378]]}, "run_times": ["melt and quench of 2 cells with the learned potential PET-MAD, 64 runs (167 atoms): 2,276 to 6,122 s each on 4 vCPUs (AMD EPYC, Intel Xeon).", "r²SCAN relaxation, 128 runs (167 atoms): 87 to 890 s each on 16 vCPUs (AMD EPYC, Intel Xeon).", "HSE06 single point, 4 runs (167 atoms): 673 to 1,024 s each on 16 vCPUs (AMD EPYC, Intel Xeon)."]}